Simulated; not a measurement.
{"formula": "RbCo2CrCl8", "space_group": "R-3", "property": "a calculation that gave no result", "of": {"calculation": "magnetocrystalline anisotropy", "settings": {"functional": "r2SCAN", "self-consistent": false}}, "method": {"name": "magnetocrystalline anisotropy, for the crystal as relaxed in r²SCAN+U+rVV10 (U = 2.3 eV on Co and 1 eV on Cr)", "program": "dft"}, "notes": ["The remaining notes are on the crystal's structure and ground state.", "In our tests on five chlorides and bromides, the gap in r²SCAN with a U was up to 1.5 eV too narrow.", "r²SCAN+U+rVV10 can choose the wrong magnetic order, or give one to a crystal that really has none."], "caution": "The crystal's structure or ground state is in some doubt; see the notes after the results.", "structure": {"cell": {"a": 6.132, "c": 26.536}, "sites": [["Rb", "3a", 0, 0, 0], ["Co", "6c", 0, 0, 0.242], ["Cr", "3b", 0, 0, 0.5], ["Cl", "6c", 0, 0, 0.325], ["Cl", "18f", 0.024, 0.325, 0.5515]], "relaxed_in": "r²SCAN+U+rVV10 (U = 2.3 eV on Co and 1 eV on Cr)", "starting_structure": "a calculated one from the Alexandria database"}, "ground_state": {"method": "r²SCAN+U+rVV10", "program": "dft", "energy_above_hull_meV_per_atom": 74, "magnetic_order": "ferrimagnetic", "kind_of_order_is_decided_in_this_method": false}, "notes_on_the_results": {"notes": ["The anisotropy is not settled, since the spins' response to spin–orbit coupling comes out unstable. An unstable response may be the method's fault, or the calculated collinear order may be no minimum.", "The remaining notes are on the crystal's structure and ground state.", "The magnetic order is undecided, since the lowest states are too close to rank with confidence."]}, "run_times": {"this_calculation": ["r²SCAN single point with force-theorem magnetic anisotropy, stopped by an error, 3 runs (12 atoms, 32 k-points, spin-polarised): 24 to 37 s each on 16 vCPUs (Intel Xeon), summing to 89 s."]}}